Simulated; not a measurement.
{"formula": "Sc2Cr4Si5", "space_group": "Ibam", "property": "altermagnetism and spin splitting", "method": {"name": "r²SCAN", "program": "The DFT code and BoltzTraP2 26.3.1", "known_error": "Its classing of a given order agreed with a second analysis for all 137 antiferromagnets in our tests, and r²SCAN overstated the largest splitting by 40% in the one metal that we set against photoemission (Yang et al., arXiv:2405.12575)."}, "notes": ["A mean splitting is over a k-mesh with points where symmetry allows no splitting, which in our tests made it typically 5% too low, and can hide most of a small one.", "The search can miss an order that alternates from cell to cell, which would be no altermagnet. In our tests on 166 altermagnets that such a search had put below all other sorts of order, a missed one cut that lead by over 25% in a quarter of them, and lay below the altermagnet in two.", "The remaining notes are on the crystal's structure and ground state.", "r²SCAN puts the magnetic metals Cr, Fe and Co too low in energy beside many of their compounds, so one that has been made can seem unstable, most of all where that element is among its competing phases.", "r²SCAN can give a metal moments that are too large, or that the real one lacks, and can choose the wrong order."], "caution": "The crystal's structure or ground state is in some doubt; see the notes after the results.", "values": {"is_altermagnet": true, "largest_spin_moment_within_a_sphere_μB": 1.81, "wave_type": "d", "mean_splitting_in_the_top_1_eV_of_filled_states_eV": 0.034, "mean_splitting_in_the_bottom_1_eV_of_empty_states_eV": 0.044, "largest_splitting_in_those_filled_states_eV": 0.296, "largest_spin_polarisation_of_a_current_percent": 8, "is_clearly_below_other_sorts_of_order": false, "best_other_order_less_best_altermagnet_meV_per_magnetic_atom": 3.0}, "structure": {"cell": {"a": 7.591, "b": 16.163, "c": 4.931}, "sites": [["Sc", "8j", 0.12, 0.1417, 0], ["Cr", "8g", 0, 0.309, 0.25], ["Cr", "8j", 0.2448, 0.4382, 0], ["Si", "4a", 0, 0, 0.25], ["Si", "8j", 0.0773, 0.5632, 0], ["Si", "8j", 0.2043, 0.7905, 0]], "relaxed_in": "r²SCAN", "starting_structure": "a calculated one from the Materials Project"}, "ground_state": {"method": "r²SCAN", "program": "dft", "energy_above_hull_meV_per_atom": 3, "magnetic_order": "antiferromagnetic"}, "notes_on_the_results": {"notes": ["In the calculated order, spins are opposed in all of the Cr1–Cr1 pairs at 2.47 Å and in half of the Cr1–Cr2 pairs at 3.06 Å. An element's sites are numbered as they come in the structure. The real crystal's pattern can be another.", "It is an altermagnet, of d-wave type. No translation or inversion takes one spin's atoms to the other's, but a twofold rotation does. So the two spins' bands are split, with a sign that changes across two surfaces through Γ. Of the orders that were searched, the best that isn't an altermagnet lies within 4 meV per Cr of it, which is too close to rank. That compares the best order of each sort on the structure and k-points of the search's rougher runs, and so leaves out what each gains by relaxing.", "The splittings leave out spin–orbit coupling, and are between each band and the same band of the other spin at its k-point. The largest splitting found in the top 1 eV of the filled states is 0.30 eV, between −0.08 and +0.22 eV from the Fermi level, at a point near k = (0.5, 0, 0.25). Bands are paired in order of energy, which understates a splitting where they cross. By BoltzTraP2, at 300 K and with one relaxation time for both spins, a current is polarised by up to 8%, one way along [1 0 3] and the other way along [1 0 −3]. Here k is in the reciprocal axes of the conventional cell.", "The remaining notes are on the crystal's structure and ground state.", "In its magnetic order, a distortion shifts atoms by up to 0.01 Å, which is averaged out in the structure that is given."]}, "run_times": {"this_property": ["BoltzTraP2, band interpolation and Boltzmann transport for one spin (22 atoms, 10 bands, 253 irreducible k-points): 2 s on 16 vCPUs (AMD EPYC)."]}}